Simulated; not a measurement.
{"material": "amorphous Nb₀.₇Si₀.₃O₂.₃₅ on InAlAs₂", "family": "amorphous insulators on silicon, germanium and other cubic channels", "design": {"channel": "InAlAs2", "host": "Nb", "guest": "Si", "share": 0.3, "nitrogen": 0}, "what": "one periodic stack of amorphous Nb₀.₇Si₀.₃O₂.₃₅ and InAlAs₂(001), with two interfaces", "formula": "Al24In24Nb30As40O113Si13", "method": "A stack is periodic, with two abrupt interfaces on InAlAs₂(001), and has no native oxide, interlayer, hydrogen or fixed charge. Both of the channel's faces end in Al and In. The insulator has just enough extra anions to take the electrons of the faces' cut bonds. The channel is an unstrained, ordered cell of eight atoms, and not a random alloy. The insulator was melted and quenched between the faces by the learned potential PET-MAD, with every mass set to 25 u, under restraints that keep the channel whole, its back bonds free of anions, the anions apart and the film unpolarised. Then r²SCAN relaxed it for up to about eight steps at one k-point, with the channel's inner planes held, and lined up the two sides by the potentials at their atoms. The insulator's edges are medians over 6 cells of the glass alone, which PET-MAD quenched and r²SCAN relaxed. They are from PBE0 with 1/ε∞ of exact exchange, in one snapshot of PET-MAD's zero-point and 300 K vibrations. The channel's edges are HSE06's at r²SCAN's lattice, with the valence edge raised as spin–orbit coupling raises r²SCAN's. The code is our DFT code, but for the channel's lattice and spin–orbit shift and the glass's ε∞, which are VASP's.", "check_against_measurements": {"summary": "This method failed its check, against internal photoemission from one group on 12 channels and photoemission from seven groups on silicon. Between channels, a change in the insulator's conduction edge over the channel's valence edge was 0.68 eV off (root mean square), where 0.5 was allowed and predicting no change gives 0.70. A change of insulator was 0.69 eV off for electrons, against 0.64, and 0.87 for holes, against 0.92. Without silica, both were about twice as far off as predicting no change. Against internal photoemission, the conduction edges of insulators other than silica lay 0.5 eV too low on silicon, on average, and 0.5 eV too high on germanium. Barriers for holes were 0.7 eV too high on average, and Al₂O₃'s and HfO₂'s on silicon 0.9 to 2.3 eV too high. Nine of the alloy channels weren't compared, SiGe among them. The channel's gap, which the barrier for electrons subtracts, is unchecked, as are the density, the permittivity and the bonds.", "properties": {}}, "caveats": ["The potential feels no long-range field, and it sets where the ions near the interface end up, and so the interface's dipole. Melting eight pairs again in r²SCAN moved their mean barriers by up to 0.7 eV, and the standard errors leave that out.", "A stack has a gap if r²SCAN gives it over 0.3 eV at its one k-point. The others are averaged in, and the mean is unsound if they are the majority.", "By our own rule, a cell is partly crystallised if its cations' strongest Bragg peak is over half a perfect crystal's. Glassy ones have 0.15 to 0.4 of it, and some lie between.", "The hybrid's gaps of these glasses can miss those of real films by about 2 eV either way. Silica's is 9.9 eV against a measured 8.9 (Afanas'ev and Stesmans, 2000)."], "this_stack": {"electron_barrier_ev": 0.752, "hole_barrier_ev": 3.6, "r2scan_gap_at_one_k_point_ev": 1.278}, "mean_of_all_stacks": {"electron_barrier_ev": 0.411, "hole_barrier_ev": 3.941, "percent_with_a_gap": 90.0}, "partly_crystallised": false, "strongest_bragg_peak_of_the_cations": 0.199, "mean_atom_of_the_channel_faces": {"bonds_to_insulator_anions": 2.25, "bonds_to_insulator_cations": 0.188, "bonds_along_the_face": 0.0, "share_with_under_four_bonds": 0.0}, "largest_force_left_ev_angstrom": 0.241, "quench_ps": 13.8, "structure_from_learned_potential": {"lattice_angstrom": [[11.771, 0.0, 0.0], [0.0, 11.771, 0.0], [0.0, 0.0, 37.28]], "sites_fractional": [["Al", 0.9824, 0.9708, 0.3948], ["In", 0.3007, 0.307, 0.3986], ["Al", 0.0272, 0.5216, 0.3992], ["In", 0.2391, 0.7288, 0.397], ["Al", 0.537, 0.0481, 0.3981], ["In", 0.7519, 0.2341, 0.3821], ["Al", 0.5598, 0.4778, 0.4029], ["In", 0.7373, 0.7393, 0.3828], ["As", 0.1227, 0.3787, 0.3594], ["As", 0.3953, 0.143, 0.3584], ["As", 0.12, 0.8714, 0.3568], ["As", 0.3947, 0.6217, 0.3585], ["As", 0.6239, 0.3767, 0.3501], ["As", 0.9044, 0.1156, 0.3521], ["As", 0.6029, 0.8892, 0.3556], ["As", 0.8974, 0.6232, 0.3544], ["Al", 0.011, 0.2548, 0.3165], ["In", 0.2544, 0.0058, 0.3187], ["Al", 0.0051, 0.7541, 0.3155], ["In", 0.2546, 0.5087, 0.3178], ["Al", 0.5007, 0.2533, 0.3141], ["In", 0.7509, 0.9994, 0.3154], ["Al", 0.4917, 0.7508, 0.3175], ["In", 0.7591, 0.5076, 0.3138], ["As", 0.1142, 0.125, 0.2763], ["As", 0.3858, 0.375, 0.2763], ["As", 0.1142, 0.625, 0.2763], ["As", 0.3858, 0.875, 0.2763], ["As", 0.6142, 0.125, 0.2763], ["As", 0.8858, 0.375, 0.2763], ["As", 0.6142, 0.625, 0.2763], ["As", 0.8858, 0.875, 0.2763], ["Al", 0.0, 0.0, 0.2368], ["In", 0.25, 0.25, 0.2368], ["Al", 0.0, 0.5, 0.2368], ["In", 0.25, 0.75, 0.2368], ["Al", 0.5, 0.0, 0.2368], ["In", 0.75, 0.25, 0.2368], ["Al", 0.5, 0.5, 0.2368], ["In", 0.75, 0.75, 0.2368], ["As", 0.1142, 0.375, 0.1973], ["As", 0.3858, 0.125, 0.1973], ["As", 0.1142, 0.875, 0.1973], ["As", 0.3858, 0.625, 0.1973], ["As", 0.6142, 0.375, 0.1973], ["As", 0.8858, 0.125, 0.1973], ["As", 0.6142, 0.875, 0.1973], ["As", 0.8858, 0.625, 0.1973], ["Al", 0.0, 0.25, 0.1579], ["In", 0.25, 0.0, 0.1579], ["Al", 0.0, 0.75, 0.1579], ["In", 0.25, 0.5, 0.1579], ["Al", 0.5, 0.25, 0.1579], ["In", 0.75, 0.0, 0.1579], ["Al", 0.5, 0.75, 0.1579], ["In", 0.75, 0.5, 0.1579], ["As", 0.1142, 0.125, 0.1184], ["As", 0.3858, 0.375, 0.1184], ["As", 0.1142, 0.625, 0.1184], ["As", 0.3858, 0.875, 0.1184], ["As", 0.6142, 0.125, 0.1184], ["As", 0.8858, 0.375, 0.1184], ["As", 0.6142, 0.625, 0.1184], ["As", 0.8858, 0.875, 0.1184], ["Al", 0.9964, 0.0003, 0.0762], ["In", 0.2486, 0.25, 0.0793], ["Al", 0.0066, 0.496, 0.0799], ["In", 0.2463, 0.7553, 0.0743], ["Al", 0.4976, 0.9986, 0.0794], ["In", 0.7454, 0.2539, 0.0773], ["Al", 0.5011, 0.4981, 0.0796], ["In", 0.7543, 0.7511, 0.0777], ["As", 0.1201, 0.377, 0.0375], ["As", 0.3739, 0.1145, 0.0417], ["As", 0.1094, 0.8864, 0.0338], ["As", 0.3967, 0.6212, 0.0365], ["As", 0.5913, 0.363, 0.0398], ["As", 0.8742, 0.1258, 0.0335], ["As", 0.6132, 0.8811, 0.0389], ["As", 0.9011, 0.6228, 0.0419], ["Al", 0.012, 0.2431, 0.9992], ["In", 0.2455, 0.0218, 0.9894], ["Al", 0.9879, 0.7582, 0.9953], ["In", 0.2897, 0.4659, 0.9986], ["Al", 0.4575, 0.2128, 0.9904], ["In", 0.7005, 0.0341, 0.9939], ["Al", 0.5426, 0.7234, 0.9998], ["In", 0.7422, 0.4962, 0.0156], ["O", 0.0328, 0.0214, 0.4353], ["O", 0.9141, 0.5452, 0.5941], ["O", 0.014, 0.6524, 0.826], ["O", 0.2623, 0.4871, 0.945], ["O", 0.4899, 0.3118, 0.4968], ["Nb", 0.4348, 0.3983, 0.6144], ["O", 0.6764, 0.4453, 0.4347], ["O", 0.1233, 0.9084, 0.6745], ["O", 0.722, 0.9711, 0.4568], ["O", 0.6437, 0.6784, 0.5015], ["O", 0.6465, 0.1321, 0.416], ["O", 0.2772, 0.3329, 0.4549], ["O", 0.7205, 0.6502, 0.6232], ["O", 0.1346, 0.9958, 0.6086], ["O", 0.474, 0.9673, 0.9026], ["O", 0.8071, 0.5279, 0.4948], ["Nb", 0.9986, 0.8085, 0.6667], ["O", 0.3909, 0.1028, 0.9613], ["O", 0.689, 0.1201, 0.6203], ["O", 0.5791, 0.2264, 0.5676], ["O", 0.5982, 0.6242, 0.4064], ["O", 0.4857, 0.2206, 0.6305], ["O", 0.9148, 0.8159, 0.7103], ["O", 0.8643, 0.5926, 0.9519], ["Nb", 0.5611, 0.8449, 0.9216], ["O", 0.0271, 0.2505, 0.855], ["O", 0.0328, 0.0292, 0.8432], ["O", 0.0555, 0.8493, 0.8841], ["O", 0.3213, 0.096, 0.6754], ["Si", 0.7393, 0.2182, 0.8765], ["O", 0.7297, 0.5147, 0.9059], ["O", 0.6644, 0.2859, 0.8453], ["O", 0.9304, 0.4608, 0.4297], ["O", 0.0397, 0.671, 0.6845], ["O", 0.1771, 0.199, 0.6264], ["Nb", 0.6071, 0.3548, 0.7343], ["Nb", 0.3931, 0.4134, 0.4752], ["O", 0.7897, 0.9268, 0.5876], ["O", 0.0743, 0.1377, 0.6886], ["O", 0.2669, 0.4198, 0.8731], ["O", 0.2622, 0.7197, 0.9038], ["O", 0.7995, 0.6804, 0.8483], ["Nb", 0.6798, 0.6328, 0.877], ["Nb", 0.7569, 0.4869, 0.6029], ["Nb", 0.2741, 0.4659, 0.8175], ["O", 0.4877, 0.7758, 0.9591], ["O", 0.2646, 0.9489, 0.549], ["Nb", 0.1024, 0.3779, 0.8742], ["O", 0.1663, 0.2727, 0.9129], ["O", 0.5524, 0.462, 0.7089], ["O", 0.1272, 0.6114, 0.4143], ["O", 0.3287, 0.2724, 0.7274], ["O", 0.4775, 0.4838, 0.9102], ["O", 0.2746, 0.2996, 0.8006], ["O", 0.9466, 0.1504, 0.5903], ["O", 0.8611, 0.889, 0.4058], ["O", 0.4615, 0.5687, 0.4652], ["O", 0.7148, 0.7399, 0.9234], ["O", 0.1142, 0.15, 0.9745], ["Nb", 0.1647, 0.0632, 0.6621], ["Si", 0.0383, 0.8915, 0.8432], ["O", 0.2222, 0.9263, 0.9445], ["O", 0.3025, 0.4714, 0.5171], ["Nb", 0.836, 0.0495, 0.6134], ["O", 0.6363, 0.1487, 0.5012], ["O", 0.1747, 0.147, 0.5429], ["O", 0.3676, 0.3716, 0.6601], ["O", 0.4386, 0.2378, 0.9056], ["O", 0.3428, 0.5273, 0.5993], ["Si", 0.9746, 0.1284, 0.8667], ["Nb", 0.0086, 0.6752, 0.5857], ["O", 0.9729, 0.501, 0.7224], ["Si", 0.2019, 0.0315, 0.5207], ["O", 0.5035, 0.8095, 0.4505], ["O", 0.9168, 0.8507, 0.8258], ["O", 0.0942, 0.7988, 0.5566], ["O", 0.0805, 0.9893, 0.5054], ["O", 0.1364, 0.8345, 0.8172], ["O", 0.6653, 0.4274, 0.7785], ["O", 0.4436, 0.4038, 0.4206], ["O", 0.6729, 0.654, 0.9867], ["O", 0.7187, 0.6032, 0.5612], ["O", 0.885, 0.7345, 0.5572], ["Si", 0.9841, 0.9961, 0.4752], ["Nb", 0.5746, 0.6783, 0.4555], ["Nb", 0.8531, 0.4346, 0.9311], ["O", 0.914, 0.8749, 0.4744], ["O", 0.9812, 0.2929, 0.9547], ["Nb", 0.1563, 0.8006, 0.9229], ["O", 0.817, 0.4326, 0.6476], ["O", 0.119, 0.7481, 0.621], ["O", 0.764, 0.3462, 0.7188], ["Nb", 0.7416, 0.1318, 0.4656], ["O", 0.4903, 0.3103, 0.7741], ["O", 0.2358, 0.6249, 0.8114], ["O", 0.2886, 0.0407, 0.4873], ["O", 0.6256, 0.5367, 0.8406], ["O", 0.9027, 0.9834, 0.6504], ["Si", 0.1248, 0.7019, 0.8041], ["O", 0.6023, 0.8103, 0.574], ["Si", 0.8937, 0.7168, 0.8186], ["O", 0.8384, 0.1361, 0.8599], ["O", 0.0068, 0.1139, 0.9094], ["O", 0.1188, 0.3517, 0.5717], ["O", 0.7387, 0.7511, 0.441], ["O", 0.2798, 0.8323, 0.444], ["O", 0.9086, 0.7648, 0.6232], ["O", 0.5034, 0.03, 0.5882], ["Si", 0.7801, 0.6987, 0.9599], ["O", 0.3541, 0.3316, 0.5768], ["O", 0.9972, 0.4566, 0.9014], ["O", 0.7953, 0.6107, 0.7077], ["Nb", 0.8405, 0.4691, 0.6976], ["Nb", 0.2443, 0.4622, 0.5637], ["O", 0.5906, 0.1645, 0.9711], ["O", 0.5834, 0.4498, 0.6113], ["Si", 0.701, 0.5685, 0.52], ["Nb", 0.3812, 0.9225, 0.4667], ["Nb", 0.1916, 0.8597, 0.5893], ["O", 0.8609, 0.6884, 0.777], ["O", 0.3553, 0.816, 0.5924], ["Nb", 0.4686, 0.8892, 0.5654], ["O", 0.8142, 0.2555, 0.4355], ["O", 0.7467, 0.3747, 0.5679], ["Nb", 0.1014, 0.2005, 0.5845], ["Nb", 0.5823, 0.3984, 0.82], ["O", 0.0815, 0.724, 0.9615], ["O", 0.4541, 0.8889, 0.5156], ["O", 0.61, 0.4646, 0.5198], ["O", 0.5432, 0.2222, 0.7054], ["Si", 0.5638, 0.147, 0.6032], ["O", 0.5634, 0.7459, 0.8792], ["O", 0.446, 0.0149, 0.433], ["Nb", 0.8087, 0.4133, 0.4574], ["O", 0.1319, 0.5766, 0.567], ["O", 0.3272, 0.4679, 0.7675], ["O", 0.083, 0.6962, 0.7614], ["Nb", 0.5103, 0.1136, 0.9241], ["O", 0.1147, 0.4407, 0.828], ["Nb", 0.4024, 0.2324, 0.6841], ["Nb", 0.3632, 0.3965, 0.9192], ["Nb", 0.7597, 0.7546, 0.5889], ["O", 0.7975, 0.3897, 0.9741], ["O", 0.4337, 0.4369, 0.831], ["Si", 0.0722, 0.2036, 0.9355], ["Si", 0.8085, 0.8685, 0.4465], ["Nb", 0.6366, 0.305, 0.5275], ["O", 0.65, 0.1414, 0.898], ["O", 0.8043, 0.3099, 0.9015], ["O", 0.7715, 0.3027, 0.4975], ["O", 0.8536, 0.7984, 0.9787], ["O", 0.3962, 0.3376, 0.9732], ["O", 0.8879, 0.093, 0.4848], ["Nb", 0.9503, 0.6708, 0.7333], ["O", 0.6496, 0.9528, 0.9453], ["Si", 0.3517, 0.331, 0.7665]]}, "structure_after_r2scan": {"lattice_angstrom": [[11.771, 0.0, 0.0], [0.0, 11.771, 0.0], [0.0, 0.0, 37.28]], "sites_fractional": [["Al", 0.9787, 0.9649, 0.3955], ["In", 0.2901, 0.3047, 0.3948], ["Al", 0.018, 0.5189, 0.4], ["In", 0.2338, 0.719, 0.3978], ["Al", 0.5324, 0.0382, 0.3962], ["In", 0.7501, 0.2281, 0.3808], ["Al", 0.549, 0.4763, 0.4029], ["In", 0.7352, 0.7331, 0.3837], ["As", 0.1136, 0.3773, 0.3586], ["As", 0.3918, 0.14, 0.358], ["As", 0.1197, 0.8673, 0.3581], ["As", 0.3921, 0.6166, 0.3593], ["As", 0.622, 0.374, 0.3513], ["As", 0.9031, 0.1098, 0.3523], ["As", 0.6021, 0.8815, 0.3556], ["As", 0.8954, 0.6214, 0.3546], ["Al", 0.0069, 0.2518, 0.3158], ["In", 0.2519, 0.0022, 0.3184], ["Al", 0.004, 0.7529, 0.3156], ["In", 0.2519, 0.5056, 0.3174], ["Al", 0.4995, 0.2516, 0.3141], ["In", 0.7479, 0.9955, 0.3151], ["Al", 0.4893, 0.7463, 0.3171], ["In", 0.7571, 0.5049, 0.314], ["As", 0.1142, 0.125, 0.2763], ["As", 0.3858, 0.375, 0.2763], ["As", 0.1142, 0.625, 0.2763], ["As", 0.3858, 0.875, 0.2763], ["As", 0.6142, 0.125, 0.2763], ["As", 0.8858, 0.375, 0.2763], ["As", 0.6142, 0.625, 0.2763], ["As", 0.8858, 0.875, 0.2763], ["Al", 0.0, 0.0, 0.2368], ["In", 0.25, 0.25, 0.2368], ["Al", 0.0, 0.5, 0.2368], ["In", 0.25, 0.75, 0.2368], ["Al", 0.5, 0.0, 0.2368], ["In", 0.75, 0.25, 0.2368], ["Al", 0.5, 0.5, 0.2368], ["In", 0.75, 0.75, 0.2368], ["As", 0.1142, 0.375, 0.1973], ["As", 0.3858, 0.125, 0.1973], ["As", 0.1142, 0.875, 0.1973], ["As", 0.3858, 0.625, 0.1973], ["As", 0.6142, 0.375, 0.1973], ["As", 0.8858, 0.125, 0.1973], ["As", 0.6142, 0.875, 0.1973], ["As", 0.8858, 0.625, 0.1973], ["Al", 0.0, 0.25, 0.1579], ["In", 0.25, 0.0, 0.1579], ["Al", 0.0, 0.75, 0.1579], ["In", 0.25, 0.5, 0.1579], ["Al", 0.5, 0.25, 0.1579], ["In", 0.75, 0.0, 0.1579], ["Al", 0.5, 0.75, 0.1579], ["In", 0.75, 0.5, 0.1579], ["As", 0.1142, 0.125, 0.1184], ["As", 0.3858, 0.375, 0.1184], ["As", 0.1142, 0.625, 0.1184], ["As", 0.3858, 0.875, 0.1184], ["As", 0.6142, 0.125, 0.1184], ["As", 0.8858, 0.375, 0.1184], ["As", 0.6142, 0.625, 0.1184], ["As", 0.8858, 0.875, 0.1184], ["Al", 0.9954, 0.001, 0.0765], ["In", 0.2469, 0.2521, 0.0798], ["Al", 0.0061, 0.4963, 0.08], ["In", 0.2449, 0.7561, 0.0751], ["Al", 0.4976, 0.9989, 0.0797], ["In", 0.7446, 0.2538, 0.0774], ["Al", 0.5, 0.4979, 0.0794], ["In", 0.7537, 0.7516, 0.0784], ["As", 0.1194, 0.3786, 0.0374], ["As", 0.3737, 0.1166, 0.043], ["As", 0.1066, 0.8842, 0.035], ["As", 0.3935, 0.6218, 0.0373], ["As", 0.5881, 0.3597, 0.04], ["As", 0.8723, 0.1239, 0.034], ["As", 0.6132, 0.8801, 0.0395], ["As", 0.8978, 0.6221, 0.0425], ["Al", 0.0096, 0.243, 0.0009], ["In", 0.2422, 0.0229, 0.9925], ["Al", 0.9848, 0.7546, 0.9966], ["In", 0.2889, 0.4663, 0.9984], ["Al", 0.4581, 0.214, 0.9915], ["In", 0.6997, 0.0308, 0.9938], ["Al", 0.5413, 0.7229, 0.0015], ["In", 0.7385, 0.4954, 0.0163], ["O", 0.0224, 0.0186, 0.4366], ["O", 0.931, 0.5429, 0.602], ["O", 0.0047, 0.6445, 0.8277], ["O", 0.2594, 0.4805, 0.9447], ["O", 0.4563, 0.3006, 0.4923], ["Nb", 0.4493, 0.3958, 0.6136], ["O", 0.6626, 0.4411, 0.4376], ["O", 0.1283, 0.9071, 0.6777], ["O", 0.718, 0.9575, 0.4548], ["O", 0.6418, 0.6374, 0.5035], ["O", 0.6422, 0.1232, 0.4147], ["O", 0.2489, 0.3498, 0.4505], ["O", 0.727, 0.6695, 0.6248], ["O", 0.1444, 0.9826, 0.6111], ["O", 0.4618, 0.9623, 0.9047], ["O", 0.8062, 0.4877, 0.4998], ["Nb", 0.0002, 0.8112, 0.6689], ["O", 0.3885, 0.1022, 0.9636], ["O", 0.6976, 0.1155, 0.621], ["O", 0.5906, 0.2116, 0.5657], ["O", 0.5968, 0.62, 0.4072], ["O", 0.4947, 0.2155, 0.6295], ["O", 0.9135, 0.8273, 0.7112], ["O", 0.858, 0.5864, 0.9528], ["Nb", 0.551, 0.839, 0.9224], ["O", 0.0215, 0.2424, 0.8569], ["O", 0.031, 0.0207, 0.8474], ["O", 0.0579, 0.8383, 0.8876], ["O", 0.3327, 0.0911, 0.6774], ["Si", 0.7337, 0.2093, 0.8788], ["O", 0.723, 0.5079, 0.9076], ["O", 0.6598, 0.2762, 0.8475], ["O", 0.915, 0.4579, 0.4292], ["O", 0.0315, 0.673, 0.6875], ["O", 0.2101, 0.1832, 0.6225], ["Nb", 0.6273, 0.3407, 0.7376], ["Nb", 0.3694, 0.4175, 0.4709], ["O", 0.8005, 0.9261, 0.5873], ["O", 0.0818, 0.1409, 0.6809], ["O", 0.26, 0.4154, 0.873], ["O", 0.2763, 0.7248, 0.9111], ["O", 0.7898, 0.6713, 0.8507], ["Nb", 0.6684, 0.6239, 0.8791], ["Nb", 0.7738, 0.4764, 0.6071], ["Nb", 0.2676, 0.4561, 0.8171], ["O", 0.4831, 0.7721, 0.9612], ["O", 0.2554, 0.9445, 0.5483], ["Nb", 0.0968, 0.3719, 0.8748], ["O", 0.1603, 0.2701, 0.9139], ["O", 0.621, 0.4667, 0.7108], ["O", 0.1223, 0.6024, 0.4166], ["O", 0.3365, 0.275, 0.7255], ["O", 0.4757, 0.4805, 0.9103], ["O", 0.2707, 0.2954, 0.7972], ["O", 0.9671, 0.1427, 0.5931], ["O", 0.8627, 0.875, 0.4069], ["O", 0.455, 0.5619, 0.4633], ["O", 0.7064, 0.7337, 0.9245], ["O", 0.1111, 0.1511, 0.9764], ["Nb", 0.1784, 0.0542, 0.6611], ["Si", 0.0359, 0.8828, 0.8474], ["O", 0.2135, 0.9304, 0.9474], ["O", 0.2997, 0.4734, 0.516], ["Nb", 0.846, 0.0484, 0.6137], ["O", 0.6015, 0.1184, 0.4945], ["O", 0.181, 0.1469, 0.5409], ["O", 0.3854, 0.3716, 0.6599], ["O", 0.4338, 0.2335, 0.9072], ["O", 0.3567, 0.5241, 0.5996], ["Si", 0.9698, 0.1212, 0.8695], ["Nb", 0.0174, 0.6697, 0.5892], ["O", 0.9414, 0.5119, 0.7288], ["Si", 0.1976, 0.0271, 0.5193], ["O", 0.5117, 0.7991, 0.4575], ["O", 0.911, 0.8442, 0.8323], ["O", 0.0987, 0.7895, 0.5577], ["O", 0.0706, 0.9933, 0.5065], ["O", 0.1297, 0.8256, 0.8201], ["O", 0.67, 0.415, 0.7822], ["O", 0.4315, 0.3984, 0.4191], ["O", 0.6711, 0.6528, 0.9886], ["O", 0.7305, 0.5782, 0.5643], ["O", 0.8933, 0.7172, 0.5586], ["Si", 0.9737, 0.9938, 0.4762], ["Nb", 0.5791, 0.6647, 0.4573], ["Nb", 0.8479, 0.4277, 0.9326], ["O", 0.9099, 0.8691, 0.4763], ["O", 0.9776, 0.2929, 0.9564], ["Nb", 0.1599, 0.7983, 0.9268], ["O", 0.8129, 0.4497, 0.6574], ["O", 0.1315, 0.7433, 0.6227], ["O", 0.7786, 0.3253, 0.727], ["Nb", 0.7267, 0.1182, 0.4633], ["O", 0.4931, 0.3039, 0.7743], ["O", 0.2255, 0.6155, 0.8121], ["O", 0.2832, 0.0299, 0.4856], ["O", 0.6161, 0.5266, 0.8422], ["O", 0.9031, 0.981, 0.6517], ["Si", 0.115, 0.6947, 0.8054], ["O", 0.6126, 0.8022, 0.5703], ["Si", 0.8854, 0.7128, 0.8223], ["O", 0.8335, 0.1272, 0.8626], ["O", 0.0002, 0.1107, 0.9125], ["O", 0.1342, 0.3504, 0.5744], ["O", 0.7421, 0.7365, 0.4437], ["O", 0.2845, 0.8154, 0.4459], ["O", 0.9217, 0.7696, 0.6233], ["O", 0.5123, 0.0214, 0.5901], ["Si", 0.776, 0.6949, 0.9604], ["O", 0.3709, 0.3314, 0.5745], ["O", 0.9908, 0.4497, 0.9016], ["O", 0.7807, 0.637, 0.7125], ["Nb", 0.8033, 0.4838, 0.7056], ["Nb", 0.2552, 0.4614, 0.5642], ["O", 0.5884, 0.1603, 0.9722], ["O", 0.5976, 0.4432, 0.6126], ["Si", 0.7012, 0.5331, 0.5245], ["Nb", 0.382, 0.9125, 0.4666], ["Nb", 0.2004, 0.8501, 0.589], ["O", 0.8497, 0.6971, 0.7804], ["O", 0.3652, 0.8089, 0.5908], ["Nb", 0.4798, 0.8833, 0.5653], ["O", 0.8096, 0.2455, 0.4351], ["O", 0.7987, 0.3504, 0.5854], ["Nb", 0.1178, 0.197, 0.5844], ["Nb", 0.5762, 0.3877, 0.8221], ["O", 0.0844, 0.7187, 0.9647], ["O", 0.4527, 0.8918, 0.5171], ["O", 0.6112, 0.4278, 0.5286], ["O", 0.5511, 0.2242, 0.7054], ["Si", 0.5739, 0.1397, 0.6031], ["O", 0.5528, 0.7368, 0.8808], ["O", 0.4442, 0.9984, 0.4311], ["Nb", 0.7983, 0.3982, 0.4566], ["O", 0.1456, 0.5732, 0.5705], ["O", 0.3349, 0.4666, 0.7681], ["O", 0.0713, 0.6977, 0.7634], ["Nb", 0.5039, 0.1064, 0.9259], ["O", 0.11, 0.4278, 0.8272], ["Nb", 0.4121, 0.2292, 0.6831], ["Nb", 0.3616, 0.3919, 0.919], ["Nb", 0.7679, 0.7548, 0.5884], ["O", 0.7932, 0.3849, 0.9758], ["O", 0.4263, 0.4214, 0.8325], ["Si", 0.0675, 0.202, 0.9373], ["Si", 0.8088, 0.8562, 0.4472], ["Nb", 0.5908, 0.2694, 0.5189], ["O", 0.6445, 0.1317, 0.8999], ["O", 0.7969, 0.3011, 0.9042], ["O", 0.7329, 0.2766, 0.494], ["O", 0.8521, 0.7942, 0.9783], ["O", 0.395, 0.3374, 0.9738], ["O", 0.8716, 0.0858, 0.4853], ["Nb", 0.9333, 0.6802, 0.7357], ["O", 0.6393, 0.9477, 0.9461], ["Si", 0.3567, 0.3301, 0.7653]]}, "definitions": "The barrier for holes is the channel's valence edge less the insulator's, and that for electrons is the insulator's conduction edge less the channel's. By our own rule, the glass's valence edge passes over one filled level for every 20 anions, which in oxides usually puts it 0.2 to 0.7 eV under the highest, and with nitrogen can put it further. Its conduction edge passes over up to as many empty levels that are spread over fewer than ten atoms.", "run_times": ["r²SCAN and HSE06 on the channel's crystal in our DFT code (8 atoms): 322 s on 16 vCPUs (Intel Xeon).", "melt, quench and vibrations of the glass with PET-MAD, 6 runs (104 atoms): 1,826 to 2,383 s each on 4 vCPUs (AMD EPYC, Intel Xeon).", "r²SCAN relaxation of the glass in our DFT code, 6 runs (104 atoms): 190 to 416 s each on 16 vCPUs (AMD EPYC).", "levels of the glass in our DFT code, once with HSE06 and twice with dielectric-dependent PBE0, 6 runs (104 atoms): 345 to 528 s each on 16 vCPUs (AMD EPYC).", "melt and quench of the insulator on the channel with PET-MAD, 10 runs (244 atoms): 637 to 1,493 s each on 16 vCPUs (AMD EPYC, Intel Xeon).", "r²SCAN relaxation of the stack in our DFT code, 10 runs (244 atoms): 249 to 1,093 s each on 16 vCPUs (AMD EPYC, Intel Xeon)."]}